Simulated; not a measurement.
{"formula": "KZnAsTe3", "space_group": "P2_1/m", "property": "orbital make-up of the electronic states", "method": {"name": "r²SCAN+rVV10, with Löwdin's projections of the states", "program": "our DFT code", "known_error": "In our tests on 61 crystals, our DFT code and VASP agreed within 0.05 eV on a centre and 1 point on a share nine times in ten, but another choice of orbitals often changes a share by 10 to 60% of itself, and typically moves a centre by 0.1 eV, or by 0.3 for an early metal's d and 0.7 for a metal's p."}, "notes": ["Our DFT code projects the states on free atoms' orbitals, made orthogonal by Löwdin's method, and our own script averages over energy, so counts and shares are approximate.", "A shell's centre is the mean energy of the middle 80% of its filled states, over all its element's atoms, and its marks are the means around their 10% and 90% points. Its count includes its share of the bonds, so a formally empty shell has one too.", "In our tests against measurement (in arXiv:1505.05245 and arXiv:2007.11150), r²SCAN put the d states of Zn and Cd 1.6 to 3.2 eV too high.", "Energies are from the valence-band top, and states are counted down to −17 eV. A shell may have gaps between its marks, so its centre is a mean and needn't be a level. Weight in a distant band can pull a mark far out, and the centre too.", "The shares of the highest filled and the lowest empty state are means over any states that are degenerate with them. Those within 0.3 eV can differ, since a flatter band nearby can outweigh that state.", "The rest of the states lies in shells that aren't named, such as most elements' outer s, or in no orbital, as between the atoms. Most metals' empty p shells aren't projected on, so their neighbours' counts and shares take in part of that weight.", "These states are calculated without spin–orbit coupling, which would split Te 5p.", "The remaining notes are on the crystal's structure and ground state.", "The gap in r²SCAN+rVV10 is typically 20 to 30% too narrow, by our tests."], "values": {"filled_shells": {"K 3p": {"electrons_per_atom": 6.0, "centre_eV": -14.06, "lower_mark_eV": -14.1, "upper_mark_eV": -14.0}, "Zn 3d": {"electrons_per_atom": 10.0, "centre_eV": -6.76, "lower_mark_eV": -6.9, "upper_mark_eV": -6.6}, "As 4s": {"electrons_per_atom": 1.9, "centre_eV": -10.11, "lower_mark_eV": -13.1, "upper_mark_eV": -2.3}, "As 4p": {"electrons_per_atom": 2.9, "centre_eV": -3.74, "lower_mark_eV": -8.9, "upper_mark_eV": -1.8}, "Te 5s": {"electrons_per_atom": 1.9, "centre_eV": -10.52, "lower_mark_eV": -12.1, "upper_mark_eV": -7.0}, "Te 5p": {"electrons_per_atom": 4.6, "centre_eV": -1.96, "lower_mark_eV": -4.7, "upper_mark_eV": -0.5}}, "shares_within_0.3_eV_of_the_valence_band_top_percent": {"Te 5p": 86, "As 4s": 8, "As 4p": 2, "Zn 3d": 1, "the rest": 3}, "shares_within_0.3_eV_of_the_conduction_band_bottom_percent": {"As 4p": 47, "Te 5p": 35, "Te 5s": 8, "the rest": 10}, "shares_of_the_highest_filled_state_percent": {"Te 5p": 84, "As 4s": 11, "As 4p": 1, "the rest": 3}, "shares_of_the_lowest_empty_state_percent": {"As 4p": 52, "Te 5p": 26, "Te 5s": 12, "the rest": 10}}, "structure": {"cell": {"a": 9.282, "b": 4.247, "c": 10.118, "beta": 107.52}, "sites": [["K", "2e", 0.2039, 0.25, 0.2534], ["Zn", "2e", 0.0824, 0.25, 0.6112], ["As", "2e", 0.6672, 0.25, 0.1199], ["Te", "2e", 0.1213, 0.25, 0.8806], ["Te", "2e", 0.5399, 0.25, 0.8474], ["Te", "2e", 0.7833, 0.25, 0.461]], "relaxed_in": "r²SCAN+rVV10", "starting_structure": "a calculated one from the Alexandria database"}, "ground_state": {"method": "r²SCAN+rVV10", "program": "our DFT code", "energy_above_hull_meV_per_atom": 30, "magnetic_order": "none"}, "notes_on_the_results": {"notes": ["The highest energy at which K 3p holds most of the states is −13.98 eV, and the next band begins 0.45 eV above that."]}, "run_times": {"this_property": ["Our DFT code, r²SCAN+rVV10 single point with density of states (12 atoms, 54 k-points, 546-point k-mesh for the density of states): 60 s on 16 vCPUs (Intel Xeon)."]}}